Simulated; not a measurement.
{"formula": "TiTaFeRu", "space_group": "F-43m", "property": "Mössbauer parameters", "of": {"nucleus": "99Ru"}, "method": {"name": "r²SCAN", "program": "dft", "known_error": "In our tests its isomer shifts missed 11 measured ones by 0.06 mm/s on average, of a range of 1.9."}, "notes": ["The parameters are for atoms at rest. Velocities are for the γ ray of 89.4 keV. The coupling is eQVzz, for the excited level's tabulated quadrupole moment Q of +231 mb (Stone, IAEA, INDC(NDS)-0833, 2021).", "The hyperfine field rests on the calculated magnetic order, leaves out its orbital and dipolar parts, which can be as large, and isn't given as a value. In our tests on two oxides, with parallel spins, it was 0.9 and 2.9 times the measured one.", "The isomer shift is against Ru metal, from the density at the nucleus by a straight line that is fitted to the measured shifts of 11 sites. Four of those are complex ions, which we calculated in salts of our own choice. We haven't compared this nucleus's calculated couplings with measured ones.", "Spin–orbit coupling is left out, which can move the gradients at and beside Ta. In our tests it moved some heavy elements' by next to nothing, and Bi's in Bi₂Se₃ by over half.", "The gradients are those of the magnetic state, whose order, uneven filling of the orbitals or slight distortion can give a site a gradient or an asymmetry that the structure's symmetry forbids.", "The remaining notes are on the crystal's structure and ground state.", "r²SCAN puts the magnetic metals Cr, Fe and Co too low in energy beside many of their compounds, so one that has been made can seem unstable, most of all where that element is among its competing phases.", "r²SCAN can give a metal moments that are too large, or that the real one lacks, and can choose the wrong order."], "structure": {"cell": {"a": 6.155}, "sites": [["Ti", "4a", 0, 0, 0], ["Ta", "4b", 0.5, 0.5, 0.5], ["Fe", "4c", 0.25, 0.25, 0.25], ["Ru", "4d", 0.75, 0.75, 0.75]], "relaxed_in": "r²SCAN", "starting_structure": "a calculated one from the Alexandria database"}, "values": {"sites": {"Ru": {"isomer_shift_mm_per_s": 0.26, "quadrupole_coupling_mm_per_s": -0.09, "Vzz_1e21_V_per_m2": -1.11, "asymmetry": 0, "Vzz_axis": "along ⟨100⟩", "contact_hyperfine_field_T": null}}}, "ground_state": {"method": "r²SCAN", "program": "dft", "energy_above_hull_meV_per_atom": 82, "magnetic_order": "antiferromagnetic"}, "notes_on_the_results": {"notes": ["At Ru the calculation gives a contact hyperfine field of size 4.9 T.", "By Löwdin's projections, Ru's d orbitals hold 7.38 electrons, and dxy + dx²−y² − (dxz + dyz)/2 − dz² is 0.00, with z along the axis of Vzz. These counts move charge from anions to cations, so they compare only between sites with like neighbours, and to about 0.03 electron. A positive imbalance makes Vzz more positive, but uneven p orbitals, which aren't counted, often outweigh it.", "The structure's symmetry would allow no gradient at Ru, but the magnetic order, or a distortion too slight to be shown, breaks that symmetry."]}, "run_times": {"this_property": ["r²SCAN single point with electric field gradients, 2 runs (8 atoms, spin-polarised): 1.7 min (1,694 k-points) and 2.9 min (3,380 k-points) on 16 vCPUs (Intel Xeon).", "r²SCAN single point (8 atoms, 2,048 k-points, spin-polarised): 68 s on 16 vCPUs (AMD EPYC).", "Together these used 92 vCPU-minutes."]}}